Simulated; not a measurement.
{"formula": "MgScO(BO3)", "space_group": "Pmc2_1", "property": "second-order optical susceptibility", "method": {"name": "r²SCAN perturbation theory to third order, for the electrons at low frequency with the ions held", "program": "The DFT code, with our own scripts for the figures over directions", "known_error": "In our tests on 17 crystals with gaps over 1.5 eV in r²SCAN, a main entry was typically 15% from the one measured with infrared light and at worst 3 times it, in NaNO₂, and small entries were far rougher."}, "notes": ["The response has local fields but no excitons, and keeps r²SCAN's own gap, which is about 3.9 eV on its k-mesh, though a mesh can miss the band edges.", "d is half of χ⁽²⁾, in Voigt's notation with x, y and z along a, b and c. Symmetry, and Kleinman's at low frequency, gives the entries that aren't listed, and all change sign in the inverted crystal.", "A powder's d is Kurtz and Perry's root mean square over orientations, which ignores phase matching. The largest d is a size, without its sign.", "Miller's ratio is the powder's d over the cube of the mean linear susceptibility.", "The remaining notes are on the crystal's structure and ground state.", "The gap in r²SCAN is typically 20 to 30% too narrow, by our tests."], "caution": "The crystal's structure or ground state is in some doubt; see the notes after the results.", "structure": {"cell": {"a": 3.217, "b": 9.445, "c": 9.432}, "sites": [["Mg", "2a", 0, 0.0596, 0], ["Mg", "2a", 0, 0.3163, 0.4782], ["Sc", "2b", 0.5, 0.1667, 0.7064], ["Sc", "2b", 0.5, 0.4451, 0.1983], ["B", "2a", 0, 0.3707, 0.9267], ["B", "2b", 0.5, 0.1249, 0.2724], ["O", "2a", 0, 0.1333, 0.5866], ["O", "2a", 0, 0.2412, 0.8639], ["O", "2a", 0, 0.381, 0.0728], ["O", "2a", 0, 0.497, 0.8495], ["O", "2b", 0.5, 0.0035, 0.3566], ["O", "2b", 0.5, 0.1082, 0.129], ["O", "2b", 0.5, 0.2583, 0.3348], ["O", "2b", 0.5, 0.3678, 0.611]], "relaxed_in": "r²SCAN", "starting_structure": "a calculated one from the Materials Project"}, "values": {"powder_d_pm_per_V": 1.22, "largest_d_with_pump_and_harmonic_polarised_alike_pm_per_V": 1.89, "light_polarised_for_that_d": "along c", "d_pm_per_V": {"d33": 1.89, "d31": -1.6, "d32": 0.56}, "refractive_indices_for_light_polarised": {"along a": 1.794, "along b": 1.86, "along c": 1.796}, "miller_ratio_pm_per_V": 0.101}, "ground_state": {"method": "r²SCAN", "program": "dft", "energy_above_hull_meV_per_atom": 18, "magnetic_order": "none"}, "notes_on_the_results": {"notes": ["The remaining notes are on the crystal's structure and ground state.", "The crystal lies 18 meV per atom above another structure of this formula, one from OQMD in space group Pnma."]}, "run_times": {"this_property": ["r²SCAN DFPT Raman tensors and χ⁽²⁾ with their ground state (28 atoms, 20 k-points, 63-point k-mesh for the density and further k-points of its own for the field's response): 3.4 min on 16 vCPUs (Intel Xeon)."]}}